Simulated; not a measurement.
{"formula": "Hf3Ag4", "space_group": "I4/mmm", "property": "relaxed structure and formation energy", "method": {"name": "r²SCAN", "program": "dft", "known_error": "On alloys and other crystals with few anions or none in our tests, it missed measured formation enthalpies by 0.05 eV per atom and volumes by 1.5% on average. Its competing phases and elements may have used any of our builds. Put on one zero, their energies agreed within 0.13 meV per atom in nine of ten, but about one magnetic run in fifty ended in another state."}, "notes": ["A learned potential took the relaxation's first steps, and DFT finished it. No distortion of lower symmetry was looked for, except any that an order of spins or orbitals brings, so the crystal may be unstable against one.", "The values with spin–orbit coupling rest on a further run, with no atom moved and the spins started along c. All the others leave it out.", "The hull is built from a list of measured and predicted phases of these elements, in the same method. Most of those were relaxed by a learned potential and then loosely by DFT, which in a few left the potential's cell as it was.", "In our tests the cohesive energies of 22 transition metals missed by 0.4 eV per atom on average, and a compound carries its elements' errors in proportion.", "The states at the Fermi level are averaged over about 0.1 eV.", "A label such as Hf1 counts that element's sites, in the structure's order.", "The formation energy is relative to hcp Hf and fcc Ag.", "Our list of phases has no other structure of this formula, so none was compared.", "r²SCAN can give a metal moments that are too large, or that the real one lacks, and can choose the wrong order."], "caution": "Some of these results are doubtful; see the notes after them.", "values": {"formation_energy_eV_per_atom": -0.067, "energy_above_hull_meV_per_atom": 27, "cohesive_energy_eV_per_atom": 4.43, "band_gap_eV": 0.0, "states_at_fermi_level_per_eV_per_atom": 0.32, "unenhanced_sommerfeld_coefficient_mJ_per_K2_per_mol_of_atoms": 0.76, "density_g_per_cm3": 12.12, "volume_Å3_per_atom": 18.92, "magnetic_order": "antiferromagnetic", "kind_of_order_is_decided_in_this_method": false, "net_moment_μB_per_formula_unit": 0.0, "formation_energy_with_spin_orbit_eV_per_atom": -0.068, "band_gap_with_spin_orbit_eV": 0.0, "states_at_fermi_level_with_spin_orbit_per_eV_per_atom": 0.32, "dimensions_of_bonding": 3, "is_polar": false, "nearest_neighbours_Å": {"Ag–Ag": 2.85, "Hf–Ag": 2.9}, "neighbours": {"Hf1": "10 Ag (8 at 2.90 and 2 at 3.01 Å) and 4 Hf at 3.46 Å", "Hf2": "6 Ag (4 at 2.92, 1 at 3.06 and 1 at 3.43 Å) and 8 Hf (4 at 3.06 and 4 at 3.46 Å)", "Ag1": "4 Ag at 2.85 Å and 6 Hf (4 at 2.92, 1 at 3.01 and 1 at 3.43 Å)", "Ag2": "5 Ag (4 at 2.85 and 1 at 3.10 Å) and 5 Hf (4 at 2.90 and 1 at 3.06 Å)"}, "lowest_mixture_of_other_formulas": [{"formula": "HfAg", "space_group": "P4/nmm", "share_of_atoms": 0.857, "formation_energy_eV_per_atom": -0.11, "structure_is_from": "the Materials Project"}, {"formula": "Ag", "share_of_atoms": 0.143}], "energy_above_that_mixture_meV_per_atom": 27}, "structure": {"cell": {"a": 3.462, "c": 22.101}, "sites": [["Hf", "2a", 0, 0, 0], ["Hf", "4e", 0, 0, 0.2916], ["Ag", "4e", 0, 0, 0.1363], ["Ag", "4e", 0, 0, 0.4299]], "relaxed_in": "r²SCAN", "before_relaxation": {"source": "a calculated one, made by putting other elements into a structure from the Materials Project or the Crystallography Open Database and relaxing it with the learned potential PET-OMat", "space_group": "I4/mmm", "cell": {"a": 3.49, "c": 22.146}, "sites": [["Hf", "2a", 0, 0, 0], ["Hf", "4e", 0, 0, 0.2916], ["Ag", "4e", 0, 0, 0.1368], ["Ag", "4e", 0, 0, 0.4303]]}}, "notes_on_the_results": {"notes": ["The relaxed crystal is itself among the listed phases, one from OQMD.", "The magnetic order is undecided, since the lowest states are too close to rank with confidence."]}, "run_times": {"relaxation_and_ground_state": ["The learned potential PET-MAD, first guess at the structure, which DFT may not use (7 atoms): 11 s on 4 vCPUs (Intel Xeon).", "r²SCAN single point, 3 runs (7 atoms, spin-polarised): from 6 s (100 k-points) to 25 s (392 k-points, light settings) on 4 vCPUs, summing to 54 s.", "r²SCAN single point, 2 runs (spin-polarised): 8 s (7 atoms, 784 k-points) and 17 s (14 atoms, 196 k-points, light settings) on 16 vCPUs (AMD EPYC).", "r²SCAN relaxation (7 atoms, 288 k-points, spin-polarised, 6 steps): 47 s on 4 vCPUs (Intel Xeon Platinum 8488C).", "r²SCAN single point, 4 runs (light settings): from 11 s (7 atoms, 324 k-points) to 37 s (14 atoms, 162 k-points, spin-polarised) on 4 vCPUs (AMD EPYC), summing to 71 s.", "r²SCAN single point, 2 runs (14 atoms, spin-polarised): 22 s (200 k-points, light settings) and 40 s (392 k-points) on 16 vCPUs (AMD EPYC).", "r²SCAN single point with band energies (14 atoms, 392 k-points, bands at 100 k-points, spin-polarised): 22 s on 16 vCPUs (AMD EPYC).", "r²SCAN single point with density of states (14 atoms, 98 k-points, 784-point k-mesh for the density of states, spin-polarised): 15 s on 16 vCPUs (AMD EPYC).", "r²SCAN+SOC single point with density of states (14 atoms, 98 k-points, 784-point k-mesh for the density of states): 15 min on 16 vCPUs (Intel Xeon).", "Together these used 4.7 vCPU-hours."]}}